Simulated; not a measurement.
{"formula": "Sr2NiTeO6", "space_group": "C2/m", "property": "phonon spectrum", "method": {"name": "harmonic phonons by finite displacements in r²SCAN+U", "program": "Our DFT code for the forces and phonopy 4.13 for the interpolation, with our own scripts for the force constants and sums", "known_error": "In our tests of r²SCAN, 11 of 136 crystals with a measured structure had an imaginary mode, and in 7 crystals whose lowest mode was at 20i to 73i cm⁻¹, VASP's lay within 9 cm⁻¹ of it."}, "notes": ["The force constants are from frozen waves at 8 distinct wavevectors, on a superlattice that is at least 11 Å across.", "Its magnetic state has less symmetry than its space group, as has any distortion that comes with it, which can split modes, and where it makes two kinds of one named point, the softer is listed.", "The LO–TO splitting is from Born charges and ε∞ found by perturbation theory in our DFT code with PBEsol+U, on the crystal as relaxed in PBEsol+U, with a U of 6.2 eV on Ni, so the longitudinal modes and the highest frequency are less sure than the rest.", "The zone's boundary is listed only where a wave doubles the cell.", "The dispersion's lines are in the reciprocal axes of the conventional cell, and run from Γ up to the wave that doubles the primitive cell. A point with * is interpolated, which is least sure for the lowest branches, and can make a real mode imaginary. At ζ = 0 the longitudinal modes have their shift for that direction. The moments make some equivalent directions unlike. Each line is only one of those, and its indices don't say which.", "A negative frequency is an imaginary one.", "Wavevectors q are in the reciprocal axes of the conventional cell.", "The values leave out spin–orbit coupling.", "The remaining notes are on the crystal's structure and ground state.", "In our tests on oxides of divalent Mn or Ni, the gap in r²SCAN with a U was mostly too narrow, by up to 1.8 eV.", "r²SCAN+U can choose the wrong magnetic order, or give one to a crystal that really has none."], "caution": "Some of these results are doubtful; see the notes after them.", "structure": {"cell": {"a": 9.681, "b": 5.584, "c": 5.649, "beta": 125.54}, "sites": [["Sr", "4i", 0.2503, 0, 0.7475], ["Ni", "2a", 0, 0, 0], ["Te", "2d", 0, 0.5, 0.5], ["O", "4i", 0.2595, 0, 0.2026], ["O", "8j", 0.0302, 0.2581, 0.2915]], "relaxed_in": "r²SCAN+U (U = 2.4 eV on Ni)", "starting_structure": "a calculated one from the Materials Project"}, "values": {"has_imaginary_modes": true, "most_imaginary_frequency_cm-1": -37, "most_imaginary_at": "q = (1, 0, 0)", "highest_frequency_cm-1": 762, "optical_frequencies_at_gamma_cm-1": [67, 71, 140, 141, 143, 148, 149, 168, 196, 220, 230, 239, 253, 281, 317, 354, 365, 382, 398, 407, 431, 581, 584, 648, 657, 663, 744], "frequencies_at_zone_boundary_cm-1": {"q = (1, 0, 0)": [-37, 89, 109, 119, 125, 140, 148, 154, 161, 180, 188, 210, 210, 239, 260, 278, 311, 318, 355, 380, 392, 415, 444, 459, 582, 650, 660, 665, 714, 738], "q = (0, 0, 1/2)": [71, 81, 90, 109, 125, 125, 140, 154, 168, 170, 202, 206, 222, 231, 237, 252, 294, 339, 362, 372, 377, 391, 459, 465, 610, 620, 630, 637, 735, 761], "q = (1, 0, 1/2)": [78, 82, 99, 107, 120, 126, 128, 145, 172, 179, 204, 207, 223, 231, 232, 252, 305, 324, 357, 377, 380, 402, 449, 470, 611, 618, 628, 637, 735, 762], "q = (1/2, 1/2, 0)": [78, 83, 97, 115, 122, 132, 156, 161, 176, 181, 197, 211, 225, 228, 242, 280, 284, 310, 370, 381, 392, 410, 432, 443, 615, 621, 634, 638, 732, 760], "q = (1/2, 1/2, 1/2)": [89, 100, 105, 107, 112, 122, 146, 149, 179, 179, 205, 220, 222, 232, 242, 275, 301, 326, 365, 372, 391, 395, 449, 463, 585, 657, 658, 662, 714, 738]}, "dispersion_cm-1": {"(ζ, 0, 0)": {"ζ = 0": [0, 0, 0, 67, 71, 141, 141, 143, 148, 168, 170, 196, 220, 235, 253, 275, 281, 317, 354, 382, 398, 407, 431, 440, 581, 584, 648, 663, 738, 744], "ζ = 1/2*": [-27, 75, 103, 111, 122, 124, 137, 145, 150, 162, 176, 222, 231, 234, 248, 265, 296, 314, 353, 384, 393, 422, 431, 449, 580, 617, 648, 662, 724, 748], "ζ = 1": [-37, 89, 109, 119, 125, 140, 148, 154, 161, 180, 188, 210, 210, 239, 260, 278, 311, 318, 355, 380, 392, 415, 444, 459, 582, 650, 660, 665, 714, 738]}, "(0, ζ, 0)": {"ζ = 0": [0, 0, 0, 67, 71, 141, 143, 148, 149, 168, 168, 196, 230, 239, 248, 269, 284, 317, 365, 382, 398, 407, 421, 431, 581, 584, 657, 663, 734, 744], "ζ = 1/2*": [73, 83, 108, 120, 130, 137, 143, 152, 167, 179, 189, 219, 227, 232, 233, 291, 295, 302, 358, 386, 389, 414, 434, 442, 605, 622, 639, 659, 729, 753], "ζ = 1": [-37, 89, 109, 119, 125, 140, 148, 154, 161, 180, 188, 210, 210, 239, 260, 278, 311, 318, 355, 380, 392, 415, 444, 459, 582, 650, 660, 665, 714, 738]}, "(0, 0, ζ)": {"ζ = 0": [0, 0, 0, 67, 71, 141, 141, 143, 148, 152, 178, 196, 220, 231, 253, 278, 281, 317, 354, 371, 398, 407, 431, 457, 581, 584, 648, 660, 740, 744], "ζ = 1/4*": [44, 56, 99, 100, 118, 131, 139, 141, 148, 150, 162, 211, 220, 240, 250, 267, 289, 326, 351, 369, 392, 402, 444, 463, 592, 597, 642, 653, 735, 755], "ζ = 1/2": [71, 81, 90, 109, 125, 125, 140, 154, 168, 170, 202, 206, 222, 231, 237, 252, 294, 339, 362, 372, 377, 391, 459, 465, 610, 620, 630, 637, 735, 761]}}, "density_of_states": {"bin_width_cm-1": 40, "percent_of_modes": [0, 3, 12, 12, 9, 10, 6, 6, 3, 10, 3, 6, 0, 0, 2, 5, 6, 0, 6, 0], "percent_imaginary": 0.1}, "mean_frequency_cm-1": null, "zero_point_energy_meV_per_atom": null, "vibrational_entropy_J_per_K_mol_atoms": null, "isochoric_heat_capacity_J_per_K_mol_atoms": null}, "measured": ["The measured highest Raman-active phonon that isn't an LO mode is 762 cm⁻¹, at room temperature, by Raman spectroscopy, on a powder (Bijelić et al., Molecules, 2020).", "A measured frequency includes anharmonicity, which a harmonic one leaves out, and a mode that the measurement doesn't see can lie higher.", "Measured: highest zone-centre phonon 762 cm⁻¹ (powder, Raman)."], "ground_state": {"method": "r²SCAN+U", "program": "our DFT code", "energy_above_hull_meV_per_atom": 0, "magnetic_order": "antiferromagnetic"}, "notes_on_the_results": {"notes": ["There are imaginary modes at 1 of the 8 wavevectors that were calculated. The lowest calculated mode is 37i cm⁻¹ at the zone-boundary point q = (1, 0, 0). It has 59% of its kinetic energy on O and 41% on Sr. O moves furthest. So the crystal would distort at 0 K, unless zero-point motion prevents it. Heat can make such a structure stable, which harmonic phonons can't show.", "The optical frequencies at Γ are without the shift of the longitudinal modes, which takes none above the highest.", "The sums over the modes don't count as values, since they need every mode to be real. With every imaginary mode taken as a real one of the same size, the sums over the zone give a mean frequency of 322 cm⁻¹, a zero-point energy of 59.9 meV per atom, and at 298 K an entropy of 22.3 and a heat capacity of 19.9 J/(K·mol of atoms). The lowest gap in the spectrum runs from 339 to 350 cm⁻¹.", "The forces are those of its calculated antiferromagnetic order at 0 K."]}, "run_times": {"this_property": ["Our DFT code, r²SCAN+U single point, 151 runs (spin-polarised): from 16 s (20 atoms, 96 k-points) to 2.2 min (40 atoms, 48 k-points) on 16 vCPUs, summing to 1.7 h.", "Our DFT code, PBEsol+U single point (20 atoms, 36 k-points, spin-polarised): 12 s on 4 vCPUs (AMD EPYC).", "Our DFT code, PBEsol+U single point (20 atoms, 150 k-points, spin-polarised): 28 s on 16 vCPUs (AMD EPYC).", "Our DFT code, PBEsol+U relaxation (20 atoms, 36 k-points, spin-polarised, 6 steps): 10 s on 16 vCPUs (AMD EPYC).", "Our DFT code, PBEsol+U single point with band energies, 2 runs (20 atoms, 150 k-points, spin-polarised): 24 s (bands at 29 k-points) and 32 s (bands at 142 k-points) on 16 vCPUs (AMD EPYC).", "Our DFT code, PBEsol+U DFPT permittivity and Born charges with their ground state (20 atoms, 64 k-points, 64-point k-mesh for the field's response in a reduced basis, spin-polarised): 10 min on 16 vCPUs (Intel Xeon).", "phonopy, phonon spectrum and thermal properties from given force constants (10 atoms): 4 s on 4 vCPUs (Intel Xeon).", "phonopy, phonon density of states from given force constants (10 atoms): 2 s on 4 vCPUs (Intel Xeon).", "phonopy, phonon dispersion from given force constants (10 atoms): 1 s on 4 vCPUs (Intel Xeon).", "Together these used 30 vCPU-hours."]}}